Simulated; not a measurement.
{"formula": "NaLi2AlF6", "space_group": "R3", "property": "orbital make-up of the electronic states", "method": {"name": "r²SCAN, with Löwdin's projections of the states", "program": "our DFT code", "known_error": "In our tests on 61 crystals, our DFT code and VASP agreed within 0.05 eV on a centre and 1 point on a share nine times in ten, but another choice of orbitals often changes a share by 10 to 60% of itself, and typically moves a centre by 0.1 eV, or by 0.3 for an early metal's d and 0.7 for a metal's p."}, "notes": ["Our DFT code projects the states on free atoms' orbitals, made orthogonal by Löwdin's method, and our own script averages over energy, so counts and shares are approximate.", "A shell's centre is the mean energy of the middle 80% of its filled states, over all its element's atoms, and its marks are the means around their 10% and 90% points. Its count includes its share of the bonds, so a formally empty shell has one too.", "What a shell has below the lowest energy that is counted, as in the 2s bands of N, O and F, is left out, so its count can be short.", "Energies are from the valence-band top, and states are counted down to −12 eV. A shell may have gaps between its marks, so its centre is a mean and needn't be a level. Weight in a distant band can pull a mark far out, and the centre too.", "The shares of the highest filled and the lowest empty state are means over any states that are degenerate with them. Those within 0.3 eV can differ, since a flatter band nearby can outweigh that state.", "The remaining notes are on the crystal's structure and ground state.", "The gap of a halide in r²SCAN is typically 25 to 35% too narrow, by our tests."], "caution": "Some of these results are doubtful; see the notes after them.", "structure": {"cell": {"a": 5.047, "c": 13.905}, "sites": [["Na", "3a", 0, 0, 0], ["Li", "3a", 0, 0, 0.207], ["Li", "3a", 0, 0, 0.7169], ["Al", "3a", 0, 0, 0.5111], ["F", "9b", 0.0316, 0.3629, 0.1081], ["F", "9b", 0.0641, 0.6932, 0.2585]], "relaxed_in": "r²SCAN", "starting_structure": "a calculated one from the Alexandria database"}, "values": {"filled_shells": {"Al 3p": {"electrons_per_atom": 0.5, "centre_eV": -2.67, "lower_mark_eV": -3.0, "upper_mark_eV": -1.8}, "F 2p": {"electrons_per_atom": 5.7, "centre_eV": -1.33, "lower_mark_eV": -3.0, "upper_mark_eV": -0.1}}, "shares_within_0.3_eV_of_the_valence_band_top_percent": {"F 2p": 99, "the rest": 1}, "shares_within_0.3_eV_of_the_conduction_band_bottom_percent": {"F 2p": 2, "Al 3p": 1, "the rest": 97}, "shares_of_the_highest_filled_state_percent": {"F 2p": 100}, "shares_of_the_lowest_empty_state_percent": {"the rest": 99}}, "ground_state": {"method": "r²SCAN", "program": "our DFT code", "energy_above_hull_meV_per_atom": 25, "magnetic_order": "none"}, "notes_on_the_results": {"notes": ["The rest of the states lies in shells that aren't named, such as most elements' outer s, or in no orbital, as between the atoms. At the conduction-band bottom it is so large that the named shells are a poor description. Most metals' empty p shells aren't projected on, so their neighbours' counts and shares take in part of that weight."]}, "run_times": {"this_property": ["Our DFT code, r²SCAN single point with density of states (10 atoms, 6×6×6 k-mesh, 13×13×13 k-mesh for the density of states): 7 s on 16 vCPUs (AMD EPYC)."]}}